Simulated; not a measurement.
{"formula": "MnFeAl", "space_group": "P4/nmm", "property": "optical response and colour of a metal", "method": {"name": "r²SCAN", "program": "dft", "known_error": "In our tests on 21 metals, its reflectance near 633 nm missed the measured one by 4 percentage points in the median, but by 19 to 28 in copper, TiN and AuAl₂, and in an earlier test by 38 in VN."}, "notes": ["The spectrum is that of independent particles, without local fields or spin–orbit coupling. The free electrons' damping isn't calculated, but taken as 0.1 eV. The transitions between bands are smeared by 0.1 eV, and their lifetimes, which would smooth peaks and dips, are left out.", "A reflectance is a flat surface's at normal incidence, and the colour is that of its mirror reflection in daylight. They and ε are means over polarisations. The film is free-standing and has that mean ε, and the sunlight is AM1.5G. The sphere is far smaller than the wavelength, and a value for a range is a mean over photon energy.", "These are the figures of the magnetic order that is given, and can change much with that order. The plasma energy and colour can be far off if the moments are false.", "The lowest plasmon is taken as the first energy at which ε₁ rises through zero with an ε₂ under 2, or under 5 if that zero is sharp. The strongest peak of energy loss can lie far higher. Over 8 eV ε₁ often grazes zero, so the plasmon can be many eV wide, and another zero could have counted. Its energy hasn't been tested against measurement.", "The remaining notes are on the crystal's structure and ground state.", "r²SCAN puts the magnetic metals Cr, Fe and Co too low in energy beside many of their compounds, so one that has been made can seem unstable, most of all where that element is among its competing phases.", "r²SCAN can give a metal moments that are too large, or that the real one lacks, and can choose the wrong order.", "r²SCAN's large moments on Mn made several metals' volumes over 5% too large in our tests."], "structure": {"origin_choice": 2, "cell": {"a": 3.005, "c": 8.894}, "sites": [["Mn", "2c", 0.25, 0.25, 0.0848], ["Fe", "2c", 0.25, 0.25, 0.4309], ["Al", "2c", 0.25, 0.25, 0.7292]], "relaxed_in": "r²SCAN", "starting_structure": "a calculated one from the Alexandria database"}, "values": {"unscreened_plasma_energy_of_free_electrons_eV": 3.79, "least_unscreened_plasma_energy_over_polarisations_eV": 2.48, "polarisation_of_plasmon_and_onset": "across c", "lowest_plasmon_eV": 16.89, "interband_onset_eV": null, "reflectance_percent": {"450 nm": 49, "550 nm": 52, "633 nm": 58, "650 nm": 58}, "permittivity_at_633_nm": {"ε1": -3.7, "ε2": 20}, "interband_ε2": {"0.5 eV": 76, "0.75 eV": 53, "1 eV": 39, "1.25 eV": 29, "1.5 eV": 23, "2 eV": 19, "3 eV": 11, "5 eV": 7.4}, "plasmonic_quality_−ε1/ε2_at_633_nm": 0.18, "colour_CIELAB": {"L*": 79, "a*": 2, "b*": 5, "C*": 5}, "sunlight_absorbed_by_an_opaque_piece_percent": 41, "daylight_through_a_10_nm_film_percent": 26, "width_of_hyperbolic_range_eV": 0.0, "absorption_of_a_small_sphere_in_water_um2_per_um3": {"400 to 700 nm": 18, "700 to 1350 nm": 5.4}, "mean_interband_ε2_from_800_to_2500_nm": 42}, "ground_state": {"method": "r²SCAN", "program": "dft", "energy_above_hull_meV_per_atom": 45, "magnetic_order": "antiferromagnetic"}, "notes_on_the_results": {"notes": ["The free electrons' plasma energy is 3.79 eV (4.3 across c and 2.5 along c). The plasmon is given for light polarised across c, where the crystal conducts best. That polarisation's ε₁ first rises through zero at 3.22 eV, but with an ε₂ of 10 that is too damped to count as a plasmon. The lowest zero that is sharp, or has little loss, is the plasmon at 16.89 eV.", "Up to 8 eV, the mean ε₂ of the transitions between bands has a local peak of 8.9 at 7.0 eV. For light polarised across c, the ε₂ of the transitions between bands is already over 1 at 0.3 eV, the lowest energy that is looked at, so no onset is given. A clear window, in which it stays under 1 just above the plasmon, is looked for only where the plasmon lies under 5 eV.", "At 633 nm, depending on the polarisation, it reflects 55% across c and 64% along c, a contrast of 9 points.", "The absorption of a small sphere of it in water has no strong, clear peak between 0.5 and 5 eV, but rises to 64 μm² per μm³ by 5 eV. The sphere's plasmon needs ε₁ near −3.5 and a small ε₂.", "From 5.17 eV to 5.95 eV, ε₁ is negative for one polarisation and positive for another, and that is the widest of several such stretches. But to count as hyperbolic it has to be larger in size than ε₂ in both, and no such range is 0.05 eV wide. Within that stretch it comes nearest at 5.72 eV, where ε is 0.73 + 7.3i across c and −1.5 + 5.7i along c."]}, "run_times": {"this_property": ["r²SCAN single point with independent-particle optics (12 atoms, 512 k-points, 91 empty bands, spin-polarised): 35 min on 16 vCPUs (AMD EPYC)."]}}